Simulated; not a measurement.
{"formula": "WMo2O6", "space_group": "P4_2/mnm", "property": "magnetic ordering temperature, exchange couplings and magnons", "method": {"name": "r²SCAN linear response, with a classical Monte Carlo", "program": "The DFT code and UppASD 6.0.2"}, "notes": ["The spins are turned slightly, with all the electrons free to relax, and the energy is mapped on E = −Σ J e·e over pairs of unit vectors, so a positive J favours parallel spins.", "The magnons are from linear spin-wave theory without anisotropy.", "The response leaves out the U with which the crystal was relaxed.", "The Curie–Weiss temperature is much rougher than an ordering temperature, and can have the wrong sign where couplings compete.", "A coupling's neighbours are the number of such pairs that an atom of its first site has, on average.", "With the same couplings, quantum spins S would have mean-field and Curie–Weiss temperatures (S + 1)/S times as large as these classical ones.", "The values leave out spin–orbit coupling.", "The remaining notes are on the crystal's structure and ground state.", "The gap in r²SCAN+U may be too narrow, but a U on Mo or W can also open a gap in a crystal that is really a metal.", "r²SCAN+U can choose the wrong magnetic order, or give one to a crystal that really has none."], "caution": "Some of these results are doubtful; see the notes after them.", "values": {"neel_temperature_K": 204, "mean_field_temperature_K": 505, "curie_weiss_temperature_K": -667, "model_keeps_the_order": true, "magnon_bandwidth_meV": 76, "fastest_magnon_speed_km_per_s": 29, "mean_spins_with_what_they_induce_μB": {"Mo": 2.66}, "chief_couplings": [{"pair": "Mo–Mo", "distance_Å": 3.07, "neighbours": 1, "spins": "opposed", "J_meV": -94.9}, {"pair": "Mo–Mo", "distance_Å": 3.74, "neighbours": 4, "spins": "opposed", "J_meV": -5.3}, {"pair": "Mo–Mo", "distance_Å": 4.78, "neighbours": 4, "spins": "parallel", "J_meV": -3.4}, {"pair": "Mo–Mo", "distance_Å": 5.68, "neighbours": 4, "spins": "opposed", "J_meV": -6.5}, {"pair": "Mo–Mo", "distance_Å": 6.75, "neighbours": 2, "spins": "parallel", "J_meV": -2.6}, {"pair": "Mo–Mo", "distance_Å": 6.75, "neighbours": 2, "spins": "parallel", "J_meV": 0.7}, {"pair": "Mo–Mo", "distance_Å": 7.42, "neighbours": 4, "spins": "opposed", "J_meV": -2.0}]}, "structure": {"cell": {"a": 4.776, "c": 9.368}, "sites": [["W", "2a", 0, 0, 0], ["Mo", "4e", 0, 0, 0.3359], ["O", "4f", 0.2873, 0.2873, 0], ["O", "8j", 0.3106, 0.3106, 0.3477]], "relaxed_in": "r²SCAN+U (U = 3 eV on W and 2.7 eV on Mo)", "starting_structure": "a calculated one from the Alexandria database"}, "ground_state": {"method": "r²SCAN+U", "program": "dft", "energy_above_hull_meV_per_atom": 0, "magnetic_order": "antiferromagnetic"}, "notes_on_the_results": {"notes": ["In this calculation it is an insulator, with a gap of 0.38 eV. That is judged on a k-mesh, between whose points so narrow a gap may close.", "All of one atom's couplings add up to: Mo +131 meV. In such a sum each counts as positive where it favours this order. The model fades them out between 7 and 14 Å, and each sum is of the faded ones, though the chief couplings are given whole. In the model, parallel spins lie 151 meV per spin above this order, with the structure held.", "In the model this order is stable against every small turn, so no spiral, canting or other order lies lower.", "The response is on a k-mesh of 128 points, with a smearing of 0.05 eV.", "Moments on 4d and 5d elements, here Mo, often shrink when they're turned far, which this model leaves out.", "The remaining notes are on the crystal's structure and ground state.", "A U works against bonds between atoms of Mo or W, and favours moments in their place: in our tests with r²SCAN, it removed the pairs of MoO₂'s measured structure, and took the real La₂Mo₂O₇ from 9 to 67 meV per atom above the hull. Here such atoms have moments and lie near enough to bond, so those moments, the structure and any gap may be false, and the crystal may seem more stable than it is."]}, "run_times": {"this_property": ["r²SCAN single point (18 atoms, 64 k-points, spin-polarised, light settings): 13 s on 4 vCPUs (AMD EPYC).", "r²SCAN single point with exchange couplings (18 atoms, 128 k-points, spin-polarised): 4.6 min on 16 vCPUs (Intel Xeon).", "UppASD, classical Heisenberg Monte Carlo temperature scan with the model's ground state and spin waves (4 spins and 402 couplings per cell, supercells of some thousands of spins): 2.4 min on 2 vCPUs (AMD EPYC).", "Together these used 79 vCPU-minutes."]}}